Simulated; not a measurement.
{"formula": "RhPSe", "space_group": "P2_13", "property": "lattice thermal conductivity", "of": {"temperature_K": 300}, "method": {"name": "the phonons' Boltzmann equation with three-phonon, four-phonon and isotope scattering, and wave-like tunnelling between branches, on forces from r²SCAN", "program": "The DFT code, phono3py 4.13 and FourPhonon 1.3, with our own scripts for the force constants", "known_error": "In our test of r²SCAN near 300 K on 44 crystals that are bonded in three dimensions, it lay typically 13% above single crystals' measured values and 50% above polycrystals', and one in ten was off by a factor of 2."}, "notes": ["The crystal is taken as perfectly ordered, and any mixing of its elements on one kind of site, as in a solid solution, would usually lower the conductivity, and greatly if their masses differ widely.", "The conductivity is a mean over directions, for the perfect lattice as it is at 0 K, whether or not that survives to this temperature.", "The force constants were fitted to the forces in 90 randomly displaced supercells, with Born charges found by perturbation theory with r²SCAN.", "The strongest bonds set the cubic forces' share, which says little of a loosely held atom.", "The carriers' medians are weighted by the heat that each mode carries, and that of the free path needn't be the product of the other two. These medians follow whichever modes still carry the heat, so more scattering can raise them.", "Branches are counted from the lowest at each wavevector.", "The phonons' mesh has 729 wavevectors, and a listed mode's share of the heat is that of all its equivalent wavevectors together. The modes nearest Γ also stand for the longer waves that the mesh misses, so their shares, and those of the lowest frequencies, depend on the mesh.", "The grains' walls are taken to scatter every phonon.", "Wavevectors q are in the reciprocal axes of the conventional cell.", "The remaining notes are on the crystal's structure and ground state.", "A real form can lie above another if it is made at high pressure or temperature. DFT can also misrank two forms, as r²SCAN puts rutile above anatase, and hcp Co above bcc.", "The gap in r²SCAN is typically 20 to 30% too narrow, by our tests."], "values": {"conductivity_W_per_m_K": 34, "isotopically_pure_conductivity_W_per_m_K": 36, "conductivity_in_100_nm_grains_W_per_m_K": 15, "frequency_below_which_heat_is_carried_in_100_nm_grains_cm-1": {"50%": 110, "90%": 174}, "percent_of_heat_by_the_lowest_three_branches_in_100_nm_grains": 67, "lattice_thermal_diffusivity_mm2_per_s": 16, "isochoric_heat_capacity_MJ_per_m3_K": 2.2, "heat_carriers": {"median_free_path_nm": 150, "median_speed_km_per_s": 3.4, "median_lifetime_ps": 38, "percent_of_heat_capacity_that_carries_half_the_heat": 2.2}, "frequency_below_which_heat_is_carried_cm-1": {"50%": 92, "90%": 158}, "percent_of_heat_by_frequency_cm-1": {"0 to 40": 8, "40 to 60": 17, "60 to 80": 16, "80 to 100": 19, "100 to 120": 17, "120 to 140": 10, "140 to 160": 5, "160 to 180": 4, "over 180": 4}, "percent_of_heat_by_branch": {"1": 33, "2": 25, "3": 23, "4": 6, "5": 3, "6": 1, "7 to 36": 9}, "modes_that_carry_the_most_heat": [{"branch": 3, "at": "q = (1/9, 1/9, 0)", "equivalent_wavevectors": 12, "frequency_cm-1": 56, "speed_km_per_s": 6.1, "lifetime_ps": 76, "percent_of_heat": 4.5}, {"branch": 3, "at": "q = (1/9, 0, 0)", "equivalent_wavevectors": 6, "frequency_cm-1": 44, "speed_km_per_s": 6.8, "lifetime_ps": 69, "percent_of_heat": 2.9}, {"branch": 1, "at": "q = (1/9, 1/9, 0)", "equivalent_wavevectors": 12, "frequency_cm-1": 31, "speed_km_per_s": 3.5, "lifetime_ps": 140, "percent_of_heat": 2.7}, {"branch": 3, "at": "q = (2/9, 1/9, 1/9)", "equivalent_wavevectors": 24, "frequency_cm-1": 95, "speed_km_per_s": 5.5, "lifetime_ps": 34, "percent_of_heat": 2.4}, {"branch": 3, "at": "q = (1/9, 1/9, 1/9)", "equivalent_wavevectors": 8, "frequency_cm-1": 67, "speed_km_per_s": 5.9, "lifetime_ps": 62, "percent_of_heat": 2.0}, {"branch": 2, "at": "q = (1/9, 0, 0)", "equivalent_wavevectors": 6, "frequency_cm-1": 22, "speed_km_per_s": 3.5, "lifetime_ps": 170, "percent_of_heat": 1.9}, {"branch": 1, "at": "q = (2/9, 1/9, 1/9)", "equivalent_wavevectors": 24, "frequency_cm-1": 58, "speed_km_per_s": 3.7, "lifetime_ps": 53, "percent_of_heat": 1.8}, {"branch": 2, "at": "q = (2/9, 1/9, 1/9)", "equivalent_wavevectors": 24, "frequency_cm-1": 62, "speed_km_per_s": 3.9, "lifetime_ps": 46, "percent_of_heat": 1.7}], "heat_capacity_weighted_anharmonic_linewidth_percent_of_frequency": 0.25, "cubic_forces_at_classical_thermal_displacements_percent_of_harmonic": 10, "four_phonon_percent_of_heat_carrying_phonons_scattering": 2, "tunnelling_percent_of_conductivity": 0}, "structure": {"cell": {"a": 5.826}, "sites": [["Rh", "4a", 0.0138, 0.0138, 0.0138], ["P", "4a", 0.6135, 0.6135, 0.6135], ["Se", "4a", 0.3847, 0.3847, 0.3847]], "relaxed_in": "r²SCAN", "starting_structure": "a calculated one from the Materials Project"}, "ground_state": {"method": "r²SCAN", "program": "dft", "energy_above_hull_meV_per_atom": 20, "magnetic_order": "none"}, "notes_on_the_results": {"notes": ["The conductivity would be 2% higher without four-phonon scattering, and unchanged in the relaxation-time approximation.", "Our own correction for the longest sound waves, which phono3py's mesh samples poorly, gives 8% of the conductivity.", "By the fitted force constants, the lowest optical mode at Γ is 146 cm⁻¹, with 47% of its kinetic energy on Rh and 43% on Se; and the lowest mode of the waves that double the cell, at X, is 94 cm⁻¹, moving the atoms mostly across the wavevector, with 47% of its kinetic energy on Rh, 40% on Se and 13% on P.", "A separate calculation of its harmonic spectrum, by frozen waves, found no imaginary mode at its own wavevectors.", "The remaining notes are on the crystal's structure and ground state.", "The crystal lies 20 meV per atom above another structure of this formula, one from Alexandria in space group Pca2_1."]}, "run_times": {"this_property": ["Drawing of randomly displaced supercells: 2 s on 4 vCPUs (AMD EPYC).", "r²SCAN single point, 68 runs: from 11 s (48 atoms, 2×2×2 k-mesh) to 39 s (60 atoms, 12 k-points) on 16 vCPUs, summing to 22 min.", "r²SCAN single point, 26 runs: from 20 s (36 atoms, 2×2×2 k-mesh) to 53 s (60 atoms, 4 k-points) on 4 vCPUs (AMD EPYC), summing to 15 min.", "r²SCAN DFPT permittivity and Born charges with their ground state (12 atoms, 5×5×5 k-mesh, further k-points of its own for the field's response): 21 s on 16 vCPUs (AMD EPYC).", "phono3py and FourPhonon, phonon Boltzmann transport with three-phonon scattering and randomly sampled four-phonon processes, after a fit of force constants to given forces (12 atoms, 729 three-phonon q-points): 88 s on 16 vCPUs (AMD EPYC).", "Together these used 7.3 vCPU-hours."]}}